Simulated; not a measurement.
{"formula": "EuCo2As2", "space_group": "I4/mmm", "property": "Mössbauer parameters", "of": {"nucleus": "151Eu"}, "method": {"name": "r²SCAN", "program": "dft", "known_error": "In our tests its isomer shifts missed 26 measured ones by 1.3 mm/s on average, of a range of 14."}, "notes": ["The parameters are for atoms at rest. Velocities are for the γ ray of 21.54 keV. The coupling is eQVzz, for the ground level's tabulated quadrupole moment Q of +903 mb (Stone, IAEA, INDC(NDS)-0833, 2021).", "The isomer shift is against EuF₃, from the density at the nucleus by a straight line that is fitted to the measured shifts of 26 sites. It spreads the shifts of Eu(II) about half as widely again as they are measured. For Eu(III) it has held only in oxides and a fluoride. Beside Cl and Br, r²SCAN left that ion partly divalent, and its shift 4 mm/s too low. We haven't compared this nucleus's calculated couplings with measured ones.", "Spin–orbit coupling is left out, which can move the gradients at and beside Eu. In our tests it moved some heavy elements' by next to nothing, and Bi's in Bi₂Se₃ by over half.", "The gradients are those of the magnetic state, whose order, uneven filling of the orbitals or slight distortion can give a site a gradient or an asymmetry that the structure's symmetry forbids.", "In a metal, Eu that is really trivalent or of intermediate valence can come out too nearly divalent, with a shift that is several mm/s too low.", "The remaining notes are on the crystal's structure and ground state.", "r²SCAN puts Eu's filled 4f levels too high, which narrows the gap of a compound of divalent Eu or closes it, and its volume can be 5% too small.", "r²SCAN can give a metal moments that are too large, or that the real one lacks, and can choose the wrong order."], "values": {"sites": {"Eu": {"isomer_shift_mm_per_s": -9.3, "quadrupole_coupling_mm_per_s": -5.36, "Vzz_1e21_V_per_m2": -4.26, "asymmetry": 0, "Vzz_axis": "along c"}}}, "structure": {"cell": {"a": 4.023, "c": 10.389}, "sites": [["Eu", "2a", 0, 0, 0], ["Co", "4d", 0, 0.5, 0.25], ["As", "4e", 0, 0, 0.3603]], "relaxed_in": "r²SCAN", "starting_structure": "a calculated one from the Materials Project"}, "ground_state": {"method": "r²SCAN", "program": "dft", "energy_above_hull_meV_per_atom": 0, "magnetic_order": "ferromagnetic"}, "notes_on_the_results": {"notes": ["No hyperfine field is given, since in our tests at Eu and Gd its contact part was 3 to 8 times the whole measured field."]}, "run_times": {"this_property": ["r²SCAN single point with electric field gradients (5 atoms, 4,800 k-points, spin-polarised): 53 s on 16 vCPUs (AMD EPYC).", "r²SCAN single point with electric field gradients (5 atoms, 2,304 k-points, spin-polarised): 80 s on 4 vCPUs (AMD EPYC).", "Together these used 19 vCPU-minutes."]}}